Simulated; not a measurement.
{"formula": "MnFeAl2", "space_group": "I4/mmm", "property": "magnetic ground state among collinear orders", "method": {"name": "r²SCAN", "program": "dft", "known_error": "On metals of V to Ni other than oxides and halides in our tests, it told rightly whether a magnet has a net moment or is an antiferromagnet in 82 of 96, made strong magnets' net moments 14% too large on average, and gave moments to 13 of 22 that have no magnetic order. Its competing phases and elements may have used one too. Put on one zero, their energies agreed within 0.13 meV per atom in nine of ten, but about one magnetic run in fifty ended in another state."}, "notes": ["The moments are spins alone, and a site's is that within a sphere whose radius is about 0.4 of its atom's shortest bond.", "r²SCAN can give a metal moments that are too large, or that the real one lacks, and can choose the wrong order."], "caution": "Some of these results are doubtful; see the notes after them.", "structure": {"cell": {"a": 3.808, "c": 7.377}, "sites": [["Mn", "2a", 0, 0, 0], ["Fe", "2b", 0, 0, 0.5], ["Al", "4d", 0, 0.5, 0.25]], "relaxed_in": "r²SCAN", "starting_structure": "a calculated one from the Alexandria database"}, "values": {"magnetic_order": "antiferromagnetic", "kind_of_order_is_decided_in_this_method": true, "net_moment_μB_per_formula_unit": 0.0, "site_moments_μB": {"Mn": [3.24, -3.24], "Fe": [2.45, -2.45]}, "list_of_orders": [{"order": "the ground state's order (spins opposed in none of the Fe–Mn pairs at 2.70 Å, all at 3.65 Å and none of the Mn–Mn pairs at 3.82 Å)", "energy_meV_per_magnetic_atom": -27}, {"order": "spins opposed in none of the Fe–Mn pairs at 2.70 Å, half at 3.65 Å and none of the Mn–Mn pairs at 3.82 Å", "energy_meV_per_magnetic_atom": -17.5}, {"order": "parallel spins", "energy_meV_per_magnetic_atom": 0}, {"order": "spins opposed in all of the Fe–Mn pairs at 2.70 Å, none at 3.65 Å and none of the Mn–Mn pairs at 3.82 Å (1.9 μB on Fe)", "energy_meV_per_magnetic_atom": 95}]}, "measured": ["Measured on MnAl2Fe (alloy, Pm-3m): saturation moment per atom 0.4725 μB (5 K, vibrating sample magnetometry)."], "ground_state": {"method": "r²SCAN", "program": "dft", "energy_above_hull_meV_per_atom": 0}, "notes_on_the_results": {"notes": ["By their coarse meshes of k-points, the list's energies can be several meV off.", "Spins are parallel out to 2.69 Å, and opposed in all of the Fe–Mn pairs at 3.69 Å and in none of the Fe–Fe pairs at 3.81 Å. The spins form alternating (001) layers, 3.7 Å apart.", "This is the lowest state found from 16 collinear starts. The list's distances and energies, per Mn or Fe atom, are from rougher runs with fewer k-points, on the structure relaxed from parallel spins. With the two compared states relaxed and with the full k-points, this state lies 30 meV per Mn or Fe atom below parallel spins. The list leaves out further states, from +65 up."]}}